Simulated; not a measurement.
{"material": "amorphous SiO₂/largely crystalline HfO₂ with an oxide layer of 50% Ce and 50% Nb", "family": "dipole layers between amorphous silica and largely crystalline hafnia", "design": {"dopant": "Nb", "codopant": "Ce", "share": 50}, "added_cations_1e14_per_cm2": {"Ce": 3.63, "Nb": 3.63}, "method": "Learned potentials made this structure. NEP89 quenched the two films, and PET-MAD relaxed them, and then, with every mass set to 25 u, melted the middle of the stack at 5000 K, held it at 3200 K for 4.5 ps, cooled it to 1400 K in 9 ps and then to 100 K, and relaxed it. r²SCAN at 500 eV (PAW, Γ point, dipole correction) then relaxed it for up to 12 steps, towards 0.12 eV/Å. Atoms tagged 0 stayed where the potentials put them, and those tagged 2 moved as one body. The undoped stacks' and crystalline oxides' values were calculated beforehand in the DFT code, with the same PAW files. A threshold shift is the vacuum step of a blank, which is the same stack with a layer of HfO₂, less this stack's.", "check_against_measurements": "This method missed its check: for six elements, differences between mean shifts were 0.32 V off, where 0.25 was allowed and predicting no change gives 0.44. That supports a large change's direction, and not its size. The other quantities are unchecked. No measured shift was compared for Ce. No measured shift was compared for Nb.", "limits": "There is no silicon channel, gate metal or fixed charge, and the layer was put at the interface by hand. The potentials have no explicit long-range electrostatics. PET-MAD's energies favour large dipoles more than r²SCAN's do, so it probably exaggerates differences between layers. The slab's free faces can set its gap. The melt's height is fixed by an assumed volume for each oxide, which the added thickness mostly repeats.", "note": "This is one small glass. Its step scatters from glass to glass by 0.6 to 1.2 V, depending on the layer, so only the mean of many is a prediction. A state's shares are as the DFT code divides it among the atoms, and another division would give other shares.", "zero_of_the_shifts": "The blank only adds HfO₂ to HfO₂, which should shift nothing, yet its vacuum step lies 0.26 ± 0.05 V from that of the stack with no layer, for an unknown cause. So the zero of these shifts is unsure by about that much, and those from the blank were mostly more negative than the measured ones.", "threshold_shift_of_all_cells_V": {"mean": -0.477, "standard_error": 0.052, "cells": 123, "mean_from_the_stack_with_no_layer": -0.204}, "r2SCAN": {"vacuum_step_hafnia_less_silica_eV": -0.817, "slab_gap_eV": 1.16, "highest_filled_state_shares": {"O": 0.95, "Si": 0.0, "Hf": 0.05, "Ce": 0.0, "Nb": 0.0}, "lowest_empty_state_shares": {"O": 0.04, "Si": 0.0, "Hf": 0.0, "Ce": 0.96, "Nb": 0.0}, "threshold_shift_V": -0.768, "largest_force_left_eV_per_angstrom": 0.167, "dopants": {"Ce": {"effective_coordination_number": 5.01, "oxygen_bond_angstrom": 2.233, "share_of_its_oxygens_on_Si": 0.44, "share_of_its_oxygens_on_Hf": 0.28}, "Nb": {"effective_coordination_number": 4.9, "oxygen_bond_angstrom": 1.951, "share_of_its_oxygens_on_Si": 0.24, "share_of_its_oxygens_on_Hf": 0.47}}, "Si_O_Si_bridges": 43, "oxygens_on_one_Si": 10, "O_O_bonds": 0}, "structure_from_the_learned_potentials": {"cell_angstrom": [10.5, 10.5, 30.0], "elements": "O O Si O O O O Si O O O Si O O O Si O Si Si O O O O O O O Si O Si Si O O O Si O O Si O Si O Si O O O O Si O O Si O Si O O O O Si O O Si O O Si Si O O Si Si O Si Si O O O Hf O Hf O Hf Hf Hf Hf Hf O O O O O Hf O O O O O O O Hf O Hf O Hf O Hf O O Hf O Hf O Hf O O O Hf O O O O Hf O O O O O Hf O Hf Hf O O O Hf O Hf O O O O Hf O Hf O O O O Ce O O O Nb O O O Nb O O O O O Ce O O O O Nb O Ce O O Nb Ce", "tags": "01110110011110011111010011011001010100000110011000001100011110110000110111122212122222121112121122212221112212111122212212121121121111112222212111111111111111111111111111", "positions_angstrom": [[8.967, 6.445, 8.51], [5.5, 9.728, 14.317], [1.773, 2.569, 11.917], [4.9, 6.84, 10.045], [9.405, 0.626, 8.396], [8.284, 5.701, 12.79], [9.456, 4.875, 10.676], [9.169, 3.607, 6.641], [5.308, 5.463, 5.682], [2.356, 7.168, 15.83], [0.88, 9.874, 11.84], [7.261, 6.181, 11.584], [3.436, 6.322, 12.324], [7.286, 8.563, 8.274], [1.901, 3.538, 7.923], [10.229, 0.432, 12.28], [7.165, 0.001, 9.829], [2.031, 4.349, 9.326], [8.783, 10.482, 9.722], [2.861, 9.556, 10.111], [4.008, 9.13, 7.762], [3.627, 4.695, 9.474], [6.119, 5.39, 8.115], [0.86, 5.498, 9.183], [2.508, 3.24, 13.18], [5.376, 3.544, 12.312], [3.455, 10.267, 8.758], [6.865, 4.9, 10.666], [2.402, 10.275, 11.5], [6.698, 5.622, 6.563], [3.082, 10.198, 5.601], [9.321, 0.77, 11.0], [2.336, 0.606, 7.934], [4.892, 9.893, 12.819], [7.866, 4.524, 6.216], [0.464, 1.844, 12.649], [9.377, 0.523, 6.769], [7.292, 7.122, 6.207], [1.704, 3.716, 6.32], [3.676, 7.601, 5.467], [1.979, 0.696, 6.339], [2.546, 1.356, 11.187], [5.938, 6.438, 12.482], [3.804, 6.419, 7.647], [4.608, 0.813, 9.281], [0.768, 7.246, 15.727], [5.55, 0.556, 11.872], [8.884, 2.026, 6.317], [8.414, 7.812, 9.184], [9.402, 3.874, 8.226], [4.685, 5.792, 8.838], [0.396, 0.261, 6.192], [1.554, 3.571, 10.668], [0.383, 8.122, 14.382], [2.661, 4.949, 5.757], [9.754, 5.168, 9.131], [0.123, 4.007, 5.959], [10.494, 4.368, 13.093], [6.678, 3.448, 11.38], [5.514, 4.675, 19.06], [7.75, 7.36, 10.627], [7.172, 8.71, 6.64], [9.192, 4.432, 12.202], [6.429, 2.394, 10.206], [8.358, 9.813, 6.271], [4.127, 9.036, 6.146], [3.829, 6.07, 6.064], [2.122, 2.226, 5.763], [4.66, 7.076, 11.636], [5.888, 0.879, 10.302], [5.762, 9.239, 5.974], [9.418, 8.969, 9.648], [9.05, 4.534, 18.992], [7.242, 3.449, 19.259], [5.548, 2.161, 18.759], [3.78, 9.564, 22.998], [0.278, 5.682, 24.478], [2.027, 1.727, 24.102], [3.811, 8.618, 19.166], [7.275, 4.32, 23.008], [5.532, 6.079, 20.467], [2.028, 6.979, 24.106], [9.018, 5.73, 22.527], [7.28, 8.127, 24.533], [9.016, 0.479, 22.515], [0.278, 8.125, 24.529], [3.782, 9.846, 20.842], [0.277, 4.316, 23.004], [7.014, 8.932, 17.01], [0.177, 1.862, 20.474], [7.304, 4.64, 20.906], [5.531, 8.449, 22.718], [5.485, 7.351, 18.819], [2.027, 5.729, 22.523], [8.172, 7.97, 14.924], [0.128, 8.614, 18.923], [7.275, 2.875, 24.531], [7.277, 9.566, 22.998], [9.024, 3.203, 22.715], [9.061, 6.005, 20.365], [9.027, 8.449, 22.714], [0.276, 9.565, 23.0], [7.272, 0.433, 24.473], [8.839, 2.027, 18.597], [7.259, 8.553, 19.071], [1.978, 9.686, 18.931], [9.023, 1.729, 24.101], [5.526, 3.203, 22.717], [1.99, 0.661, 20.365], [5.529, 5.732, 22.525], [3.817, 1.82, 20.664], [8.918, 7.336, 18.779], [0.352, 3.321, 19.048], [9.353, 10.287, 13.463], [3.779, 0.43, 24.471], [2.029, 3.2, 22.712], [0.278, 2.873, 24.524], [8.996, 0.69, 20.385], [5.525, 0.48, 22.513], [3.778, 8.124, 24.529], [0.347, 4.619, 20.83], [2.028, 8.45, 22.714], [7.28, 7.133, 20.63], [5.529, 6.979, 24.111], [0.384, 7.145, 20.323], [3.741, 3.294, 19.25], [5.526, 1.726, 24.101], [7.249, 9.827, 20.798], [3.707, 4.591, 20.873], [0.27, 0.432, 24.471], [5.542, 0.744, 20.383], [7.289, 1.89, 20.618], [2.078, 5.969, 20.364], [8.104, 3.203, 12.182], [2.042, 4.596, 18.829], [4.241, 8.631, 16.921], [7.274, 5.683, 24.489], [9.026, 6.98, 24.11], [3.774, 2.872, 24.531], [3.778, 4.316, 23.005], [2.025, 0.477, 22.518], [4.479, 0.913, 16.386], [3.778, 5.682, 24.48], [2.751, 4.725, 15.286], [7.445, 5.129, 15.377], [5.74, 3.374, 14.948], [5.014, 8.617, 11.845], [5.556, 5.91, 15.536], [8.763, 1.996, 16.617], [9.529, 0.396, 16.089], [0.034, 5.795, 15.736], [3.272, 10.059, 12.857], [5.463, 2.505, 16.565], [0.221, 9.844, 20.82], [7.014, 1.118, 16.428], [0.135, 2.938, 16.983], [2.5, 7.093, 18.558], [2.078, 2.085, 18.897], [0.761, 3.842, 15.022], [3.767, 7.177, 20.712], [9.015, 9.847, 18.877], [8.841, 3.306, 15.172], [7.19, 3.61, 17.127], [9.446, 9.163, 15.033], [0.081, 8.317, 16.804], [3.722, 6.09, 16.956], [5.473, 9.948, 18.838], [4.086, 3.642, 17.207], [5.532, 9.757, 16.289], [4.168, 4.654, 13.622]]}, "structure_after_r2SCAN": {"cell_angstrom": [10.5, 10.5, 30.0], "elements": "O O Si O O O O Si O O O Si O O O Si O Si Si O O O O O O O Si O Si Si O O O Si O O Si O Si O Si O O O O Si O O Si O Si O O O O Si O O Si O O Si Si O O Si Si O Si Si O O O Hf O Hf O Hf Hf Hf Hf Hf O O O O O Hf O O O O O O O Hf O Hf O Hf O Hf O O Hf O Hf O Hf O O O Hf O O O O Hf O O O O O Hf O Hf Hf O O O Hf O Hf O O O O Hf O Hf O O O O Ce O O O Nb O O O Nb O O O O O Ce O O O O Nb O Ce O O Nb Ce", "tags": "01110110011110011111010011011001010100000110011000001100011110110000110111122212122222121112121122212221112212111122212212121121121111112222212111111111111111111111111111", "positions_angstrom": [[8.967, 6.445, 8.51], [5.663, 10.119, 14.213], [1.721, 2.633, 11.96], [4.945, 6.932, 9.964], [9.405, 0.626, 8.396], [8.261, 5.753, 12.752], [9.389, 4.902, 10.652], [9.169, 3.607, 6.641], [5.308, 5.463, 5.682], [2.506, 7.888, 15.506], [0.862, 9.969, 11.939], [7.239, 6.199, 11.534], [3.422, 6.603, 12.164], [7.286, 8.563, 8.274], [1.901, 3.538, 7.923], [10.173, 0.518, 12.307], [7.167, 0.001, 9.808], [2.027, 4.354, 9.323], [8.785, 10.478, 9.715], [2.831, 9.617, 10.135], [4.008, 9.13, 7.762], [3.623, 4.726, 9.508], [6.119, 5.39, 8.115], [0.86, 5.498, 9.183], [2.468, 3.383, 13.186], [5.356, 3.49, 12.204], [3.455, 10.267, 8.758], [6.825, 4.923, 10.64], [2.388, 10.32, 11.546], [6.698, 5.622, 6.563], [3.082, 10.198, 5.601], [9.314, 0.783, 10.982], [2.336, 0.606, 7.934], [4.972, 10.06, 12.741], [7.866, 4.524, 6.216], [0.384, 1.948, 12.644], [9.377, 0.523, 6.769], [7.292, 7.122, 6.207], [1.704, 3.716, 6.32], [3.676, 7.601, 5.467], [1.979, 0.696, 6.339], [2.546, 1.408, 11.31], [5.906, 6.497, 12.412], [3.804, 6.419, 7.647], [4.608, 0.813, 9.281], [0.914, 7.904, 15.532], [5.559, 0.739, 11.801], [8.884, 2.026, 6.317], [8.414, 7.812, 9.184], [9.402, 3.874, 8.226], [4.685, 5.792, 8.838], [0.396, 0.261, 6.192], [1.551, 3.576, 10.656], [0.267, 8.747, 14.293], [2.661, 4.949, 5.757], [9.754, 5.168, 9.131], [0.123, 4.007, 5.959], [10.574, 4.547, 12.934], [6.691, 3.448, 11.318], [5.717, 5.433, 18.796], [7.735, 7.39, 10.617], [7.172, 8.71, 6.64], [9.186, 4.468, 12.187], [6.508, 2.438, 10.088], [8.358, 9.813, 6.271], [4.127, 9.036, 6.146], [3.829, 6.07, 6.064], [2.122, 2.226, 5.763], [4.708, 7.282, 11.53], [5.922, 0.94, 10.227], [5.762, 9.239, 5.974], [9.422, 8.967, 9.649], [9.269, 5.269, 18.722], [7.455, 4.204, 19.008], [5.748, 2.911, 18.481], [4.006, 10.37, 22.728], [0.505, 6.488, 24.208], [2.254, 2.533, 23.831], [4.051, 9.371, 18.876], [7.502, 5.126, 22.738], [5.768, 6.859, 20.197], [2.255, 7.785, 23.836], [9.245, 6.536, 22.256], [7.507, 8.934, 24.263], [9.242, 1.285, 22.245], [0.504, 8.931, 24.258], [4.056, 10.634, 20.526], [0.504, 5.122, 22.733], [7.472, 9.713, 16.587], [0.388, 2.634, 20.208], [7.53, 5.442, 20.624], [5.757, 9.255, 22.447], [5.761, 8.138, 18.571], [2.253, 6.535, 22.252], [8.332, 7.956, 14.984], [0.377, 9.381, 18.75], [7.502, 3.681, 24.26], [7.504, 10.372, 22.728], [9.251, 4.009, 22.444], [9.283, 6.754, 20.108], [9.254, 9.255, 22.444], [0.503, 10.371, 22.729], [7.499, 1.239, 24.202], [8.962, 2.728, 18.373], [7.517, 9.303, 18.83], [2.211, 10.443, 18.676], [9.25, 2.535, 23.83], [5.753, 4.009, 22.446], [2.228, 1.433, 20.101], [5.756, 6.538, 22.254], [4.056, 2.606, 20.414], [9.151, 8.081, 18.548], [0.583, 4.09, 18.821], [9.156, 10.489, 13.466], [4.006, 1.236, 24.201], [2.256, 4.006, 22.441], [0.505, 3.679, 24.253], [9.197, 1.472, 20.129], [5.752, 1.286, 22.242], [4.005, 8.93, 24.258], [0.567, 5.4, 20.559], [2.255, 9.256, 22.444], [7.519, 7.932, 20.388], [5.756, 7.785, 23.841], [0.615, 7.916, 20.11], [3.961, 4.066, 19.01], [5.752, 2.532, 23.831], [7.452, 10.612, 20.511], [3.925, 5.384, 20.603], [0.496, 1.238, 24.201], [5.765, 1.504, 20.099], [7.473, 2.681, 20.393], [2.312, 6.745, 20.103], [8.102, 3.238, 12.157], [2.255, 5.356, 18.562], [4.475, 9.36, 16.7], [7.501, 6.489, 24.218], [9.253, 7.786, 23.84], [4.001, 3.678, 24.26], [4.004, 5.122, 22.735], [2.251, 1.283, 22.248], [4.697, 1.646, 16.011], [4.004, 6.488, 24.21], [2.922, 5.338, 14.972], [7.629, 5.886, 15.218], [5.927, 4.174, 14.737], [5.23, 8.768, 11.801], [5.767, 6.7, 15.591], [8.94, 2.592, 16.401], [9.662, 0.973, 15.888], [0.29, 6.4, 15.601], [3.348, 10.036, 12.829], [5.656, 3.249, 16.346], [0.457, 10.632, 20.557], [7.158, 1.811, 16.236], [0.316, 3.543, 16.806], [2.731, 7.845, 18.282], [2.309, 2.847, 18.654], [0.927, 4.422, 14.903], [3.997, 7.966, 20.426], [9.256, 10.595, 18.644], [9.043, 3.869, 14.989], [7.374, 4.319, 16.889], [9.268, 9.577, 15.152], [0.229, 8.942, 16.653], [3.9, 6.81, 16.641], [5.771, 10.719, 18.459], [4.236, 4.342, 16.938], [5.775, 10.506, 16.119], [4.161, 4.831, 13.307]]}, "run_times": ["melt and quench of 2 cells with the learned potential PET-MAD, 64 runs (170 atoms): 2,594 to 6,460 s each on 4 vCPUs (AMD EPYC, Intel Xeon).", "r²SCAN relaxation, 128 runs (170 atoms): 470 to 13,228 s each on 16 vCPUs (AMD EPYC, Intel Xeon).", "HSE06 single point, 4 runs (170 atoms): 803 to 1,091 s each on 16 vCPUs (AMD EPYC)."]}